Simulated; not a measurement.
{"material": "Os on InP(110)", "family": "semiconductors under one contact", "design": {"semiconductor": "InP", "face": "(110)", "contact": "Os"}, "name": "Os on InP(110)", "semiconductor": "InP", "semiconductor_face": "(110)", "contact": "Os", "contact_structure": "hcp", "contact_space_group": "P6_3/mmc", "spin": "none, so any magnetic order is left out", "terminating_element": null, "segregated_element": null, "method": "Periodic cells of alternating semiconductor and contact, each with two interfaces and its own orientation of the contact, which takes the strain. The learned potential PET-MAD chose each cell's endings and arrangement. Our DFT code then relaxed all but the semiconductor's middle in r²SCAN (PAW, 480 eV). A barrier joins r²SCAN's Fermi level to the bulk's HSE06 band edges through the electrostatic potential in that middle, with spin–orbit coupling in the valence edge. It and the interface energy are means of the cell's two interfaces. The interface energy is against the bulk semiconductor and the strained contact, whose strain energy is the learned potential's, at the chemical potentials given, which are in the middle of any range that is left free, and against the pure element for any added atoms. That with no reservoir has each cell at the potentials that favour it least, of those that the two crystals allow. A relaxation has settled once its forces are under 0.12 eV/Å and the next step promises under 0.03 eV, or once they are under 0.35 eV/Å and two steps have gained under 0.03 eV.", "check_against_measurements": {"summary": "The calculated electron barriers were compared with 84 published values, for cleanly laid metals and a few silicides on 16 semiconductors, and their difference between two semiconductors under one contact was 0.42 eV off (root mean square), or 0.38 eV without two partly finished cases. Diamond, SiC, GaN and ZnO were then set aside, as their barriers had been 0.6 to 1.2 eV off in separate checks of changing the contact, and on the other eleven it was 0.30 eV off, against 0.58 eV for predicting none, with barriers that were 0.16 eV too low on average, and nearly 0.4 eV on ZnS, ZnTe and CdTe. The difference between two contacts on one III–V crystal was worse than predicting none, and so was that between two nitrides or other such compounds on Si or Ge. On Ge, counting a later comparison, six of the seven contacts that were calculated under 0.35 eV measure 0.49 to 0.60. The ordered alloys, InAs, GaSb, AlSb, AlP, BP, BAs, BeTe, CdSe, the polar faces of CdS, compound contacts on any of these but Si and Ge, hole barriers, interface energies and the effect of changing the face are unchecked.", "properties": {"electron barrier": {"bar": "missed, with an error in a change of 0.42 eV, against a bar of 0.40 and 1.50 for predicting no change, once two partly finished cases are counted", "least_change_taken_as_resolved": "0.45 eV"}}, "failed": {"a barrier's change between two contacts on one III–V crystal": "an error in a change of 0.22 eV, against a bar of 0.40 and 0.17 for predicting no change", "a barrier's change between two nitrides or other such compounds on Si or Ge": "an error in a change of 0.36 eV, against a bar of 0.40 and 0.26 for predicting no change"}}, "notes": ["with one cell, the barrier is that of the arrangement found, and another search could give a different one", "every interface is clean and at 0 K; the search lets the outer 3 to 4 Å of each crystal mix, which for a reactive metal can take up most or all of the contact, as that may be only 11 Å thick", "the search is short and can miss the lowest arrangement, and the barriers have no image lowering or band bending", "the k-mesh is shifted to leave out the zone's centre, so states at a band's very edge aren't sampled; a negative barrier means that the Fermi level lies in the band, and its size is rough", "VASP supplied the band edges' small steps from the k-mesh to the true extrema, and the spin–orbit shift"], "caution": "Some of these results are doubtful; see the notes after them.", "electron_barrier_eV": -0.13, "hole_barrier_eV": 1.47, "hse06_band_gap_eV": 1.34, "interface_energy_J_per_m2": 1.33, "interface_energy_with_no_reservoir_J_per_m2": 1.42, "values_are": "means over the cells", "cells_without_a_result": 0, "barrier_standard_error_eV": 0.14, "barrier_standard_error_is": "from the 0.14 eV by which such a contact's cells usually scatter", "chemical_potentials_against_the_elements_eV": {"In": -0.38, "P": -0.38, "Os": 0.0}, "cells": [{"contact_face": "(0001)", "contact_strains_percent": [1.7, -0.4], "area_angstrom2": 98.6, "formula": "In56Os105P59", "electron_barrier_eV": -0.13, "hole_barrier_eV": 1.47, "interface_energy_J_per_m2": 1.33, "k_mesh": [4, 2, 1], "largest_force_eV_per_angstrom": 0.054, "relaxation_settled": true, "thickest_mixed_layer_angstrom": 0.0, "contact_atoms": 105, "contact_atoms_over_3.6_angstrom_from_the_semiconductors": 75, "structure_from_the_learned_potential": {"lattice_angstrom": [[-8.349, 0.0, 0.0], [-4.174, -11.807, 0.0], [-0.723, -5.157, 44.635]], "species": ["Os", "Os", "Os", "Os", "Os", "Os", "Os", "Os", "Os", "Os", "Os", "Os", "Os", "Os", "Os", "Os", "Os", "Os", "Os", "Os", "Os", "Os", "Os", "Os", "Os", "Os", "Os", "Os", "Os", "Os", "P", "P", "P", "P", "P", "P", "In", "In", "In", "In", "In", "In", "In", "In", "P", "P", "P", "P", "P", "P", "In", "In", "P", "P", "In", "In", "In", "In", "P", "P", "In", "P", "P", "In", "In", "In", "In", "In", "P", "P", "P", "P", "In", "In", "In", "In", "P", "P", "P", "P", "In", "In", "In", "In", "P", "P", "P", "P", "In", "In", "In", "In", "P", "P", "P", "P", "In", "In", "In", "In", "P", "P", "P", "P", "In", "In", "In", "In", "P", "P", "P", "P", "P", "P", "In", "In", "P", "P", "In", "In", "In", "In", "P", "In", "In", "P", "P", "P", "P", "P", "P", "P", "In", "In", "In", "In", "In", "In", "In", "In", "P", "P", "P", "P", "P", "Os", "Os", "Os", "Os", "Os", "Os", "Os", "Os", "Os", "Os", "Os", "Os", "Os", "Os", "Os", "Os", "Os", "Os", "Os", "Os", "Os", "Os", "Os", "Os", "Os", "Os", "Os", "Os", "Os", "Os", "Os", "Os", "Os", "Os", "Os", "Os", "Os", "Os", "Os", "Os", "Os", "Os", "Os", "Os", "Os", "Os", "Os", "Os", "Os", "Os", "Os", "Os", "Os", "Os", "Os", "Os", "Os", "Os", "Os", "Os", "Os", "Os", "Os", "Os", "Os", "Os", "Os", "Os", "Os", "Os", "Os", "Os", "Os", "Os", "Os"], "cartesian_positions_angstrom": [[-4.166, -2.702, -18.027], [-2.771, -5.09, -18.019], [-5.56, -5.09, -18.02], [-6.956, -2.709, -17.995], [-1.377, -2.709, -17.994], [-4.166, -7.426, -17.993], [-8.34, -9.791, -17.985], [-5.562, -9.786, -17.984], [-11.119, -9.786, -17.984], [-5.559, -0.365, -17.975], [-2.774, -0.365, -17.975], [-8.341, -0.35, -17.961], [-8.341, -5.082, -17.957], [-6.962, -7.447, -17.937], [-9.72, -7.447, -17.938], [-2.791, -3.534, -15.916], [-5.539, -3.533, -15.917], [-4.166, -5.843, -15.903], [-8.34, -3.483, -15.89], [-4.167, -10.54, -15.88], [-9.733, -10.554, -15.879], [-6.948, -10.556, -15.88], [-5.527, -8.21, -15.847], [-11.154, -8.211, -15.845], [-9.713, -5.842, -15.854], [-6.965, -5.841, -15.854], [-6.954, -1.162, -15.794], [-1.376, -1.161, -15.794], [-8.339, -8.232, -15.745], [-4.165, -1.165, -15.735], [-8.339, -0.245, -14.114], [-4.166, -2.908, -14.102], [-5.57, -0.255, -14.093], [-2.762, -0.254, -14.092], [-4.165, -7.276, -14.06], [-8.341, -6.543, -14.026], [-1.489, -3.791, -13.597], [-6.838, -3.792, -13.596], [-10.099, -9.067, -13.534], [-6.576, -9.067, -13.535], [-4.161, -0.041, -11.668], [-4.166, -6.102, -11.653], [-4.164, -11.608, -11.545], [-8.341, -6.143, -11.383], [-6.259, -4.65, -11.328], [-2.07, -4.647, -11.329], [-10.364, -10.231, -11.312], [-6.308, -10.228, -11.312], [-8.34, -1.458, -9.55], [-4.166, -1.491, -9.528], [-6.256, -2.948, -9.42], [-2.078, -2.948, -9.42], [-4.165, -7.356, -9.392], [-8.34, -7.459, -9.248], [-10.462, -8.831, -9.227], [-6.22, -8.829, -9.226], [-4.17, -0.05, -7.346], [-8.345, -0.067, -7.336], [-6.256, -4.392, -7.322], [-2.083, -4.392, -7.321], [-4.171, -5.869, -7.289], [-6.246, -10.402, -7.263], [-10.442, -10.402, -7.264], [-8.346, -5.853, -7.257], [-6.262, -2.952, -5.218], [-2.087, -2.952, -5.218], [-6.262, -8.855, -5.218], [-10.436, -8.855, -5.218], [-8.349, -7.38, -5.218], [-4.174, -7.38, -5.218], [-4.174, -1.476, -5.218], [-8.349, -1.476, -5.218], [-4.174, 0.0, -3.131], [0.0, 0.0, -3.131], [-4.174, -5.904, -3.131], [-8.349, -5.904, -3.131], [-6.262, -4.428, -3.131], [-2.087, -4.428, -3.131], [-6.262, -10.331, -3.131], [-10.436, -10.331, -3.131], [-6.262, -8.855, -1.044], [-10.436, -8.855, -1.044], [-2.087, -2.952, -1.044], [-6.262, -2.952, -1.044], [-4.174, -1.476, -1.044], [-8.349, -1.476, -1.044], [-4.174, -7.38, -1.044], [-8.349, -7.38, -1.044], [-4.174, -5.904, 1.044], [-8.349, -5.904, 1.044], [0.0, 0.0, 1.044], [-4.174, 0.0, 1.044], [-6.262, -10.331, 1.044], [-10.436, -10.331, 1.044], [-2.087, -4.428, 1.044], [-6.262, -4.428, 1.044], [-2.087, -2.952, 3.131], [-6.262, -2.952, 3.131], [-10.436, -8.855, 3.131], [-6.262, -8.855, 3.131], [-4.174, -7.38, 3.131], [-8.349, -7.38, 3.131], [-8.349, -1.476, 3.131], [-4.174, -1.476, 3.131], [0.0, 0.0, 5.218], [-4.174, 0.0, 5.218], [-8.349, -5.904, 5.218], [-4.174, -5.904, 5.218], [-2.087, -4.428, 5.218], [-6.262, -4.428, 5.218], [-10.436, -10.331, 5.218], [-6.262, -10.331, 5.218], [-8.36, -1.532, 7.274], [-4.173, -1.53, 7.274], [-6.269, -8.831, 7.284], [-10.444, -8.835, 7.287], [-4.183, -7.366, 7.31], [-8.352, -7.366, 7.311], [-2.094, -3.002, 7.321], [-6.268, -3.0, 7.341], [-4.238, -11.766, 9.239], [-8.31, -11.766, 9.242], [-10.448, -10.41, 9.328], [-4.203, -5.923, 9.4], [-8.342, -5.925, 9.402], [-6.272, -10.275, 9.416], [-2.096, -4.481, 9.464], [-6.272, -4.426, 9.532], [-8.422, -1.439, 11.286], [-4.121, -1.442, 11.286], [-8.385, -7.559, 11.356], [-4.168, -7.556, 11.356], [-10.455, -9.071, 11.468], [-2.098, -2.986, 11.524], [-6.274, -2.808, 11.539], [-6.278, -8.968, 11.657], [-0.224, -0.47, 13.574], [-3.967, -0.484, 13.578], [-3.62, -6.595, 13.601], [-8.935, -6.608, 13.602], [-6.283, -10.042, 14.073], [-10.458, -9.455, 14.076], [-6.279, -5.545, 14.118], [-2.104, -3.258, 14.118], [-6.28, -2.384, 14.119], [-2.104, -1.566, 15.806], [-6.278, -3.921, 15.835], [-4.895, -10.971, 15.846], [-7.664, -10.97, 15.848], [-3.477, -8.638, 15.858], [-9.08, -8.639, 15.858], [-10.453, -10.983, 15.875], [-7.637, -1.579, 15.884], [-4.921, -1.58, 15.885], [-3.486, -3.936, 15.894], [-10.454, -6.26, 15.902], [-9.07, -3.937, 15.893], [-6.279, -8.621, 15.911], [-4.913, -6.292, 15.922], [-7.646, -6.291, 15.92], [-10.454, -7.868, 17.961], [-2.105, -3.132, 17.961], [-11.846, -10.23, 17.963], [-9.063, -10.23, 17.964], [-0.724, -0.775, 17.969], [-3.486, -0.776, 17.969], [-6.28, -10.218, 17.99], [-4.891, -3.155, 17.996], [-7.667, -3.153, 17.996], [-3.496, -5.51, 18.009], [-6.279, -0.79, 17.994], [-9.064, -5.51, 18.009], [-7.676, -7.871, 18.023], [-4.884, -7.871, 18.024], [-6.281, -5.506, 18.064], [-9.07, -8.656, 20.167], [-3.487, -8.656, 20.168], [-10.452, -11.014, 20.156], [-6.28, -8.656, 20.179], [-4.885, -11.013, 20.156], [-7.677, -1.567, 20.161], [-7.673, -11.014, 20.154], [-2.104, -1.565, 20.158], [-9.068, -3.921, 20.169], [-4.88, -1.568, 20.161], [-3.489, -3.922, 20.17], [-10.453, -6.296, 20.174], [-6.279, -3.92, 20.176], [-4.88, -6.292, 20.183], [-7.678, -6.292, 20.182], [-9.063, -10.236, 22.319], [-11.841, -10.236, 22.316], [-6.277, -0.79, 22.317], [-6.284, -10.237, 22.318], [-0.715, -0.789, 22.318], [-7.673, -3.145, 22.33], [-3.498, -0.788, 22.32], [-2.106, -3.143, 22.329], [-9.065, -5.506, 22.327], [-4.886, -3.146, 22.33], [-3.493, -5.507, 22.326], [-10.452, -7.87, 22.328], [-6.281, -5.508, 22.33], [-4.886, -7.872, 22.326], [-7.676, -7.871, 22.33], [-9.063, -8.66, 24.479], [-3.491, -8.655, 24.472], [-10.445, -11.025, 24.476], [-6.285, -8.655, 24.472], [-4.888, -11.019, 24.459], [-7.664, -1.563, 24.486], [-7.68, -11.024, 24.477], [-2.112, -1.563, 24.487], [-9.063, -3.928, 24.482], [-4.888, -1.567, 24.49], [-3.496, -3.932, 24.483], [-10.45, -6.284, 24.489], [-6.28, -3.932, 24.483], [-4.887, -6.283, 24.487], [-7.676, -6.284, 24.488]]}, "structure_relaxed_in_r2scan": {"lattice_angstrom": [[-8.349, 0.0, 0.0], [-4.174, -11.807, 0.0], [-0.721, -5.155, 44.594]], "species": ["Os", "Os", "Os", "Os", "Os", "Os", "Os", "Os", "Os", "Os", "Os", "Os", "Os", "Os", "Os", "Os", "Os", "Os", "Os", "Os", "Os", "Os", "Os", "Os", "Os", "Os", "Os", "Os", "Os", "Os", "P", "P", "P", "P", "P", "P", "In", "In", "In", "In", "In", "In", "In", "In", "P", "P", "P", "P", "P", "P", "In", "In", "P", "P", "In", "In", "In", "In", "P", "P", "In", "P", "P", "In", "In", "In", "In", "In", "P", "P", "P", "P", "In", "In", "In", "In", "P", "P", "P", "P", "In", "In", "In", "In", "P", "P", "P", "P", "In", "In", "In", "In", "P", "P", "P", "P", "In", "In", "In", "In", "P", "P", "P", "P", "In", "In", "In", "In", "P", "P", "P", "P", "P", "P", "In", "In", "P", "P", "In", "In", "In", "In", "P", "In", "In", "P", "P", "P", "P", "P", "P", "P", "In", "In", "In", "In", "In", "In", "In", "In", "P", "P", "P", "P", "P", "Os", "Os", "Os", "Os", "Os", "Os", "Os", "Os", "Os", "Os", "Os", "Os", "Os", "Os", "Os", "Os", "Os", "Os", "Os", "Os", "Os", "Os", "Os", "Os", "Os", "Os", "Os", "Os", "Os", "Os", "Os", "Os", "Os", "Os", "Os", "Os", "Os", "Os", "Os", "Os", "Os", "Os", "Os", "Os", "Os", "Os", "Os", "Os", "Os", "Os", "Os", "Os", "Os", "Os", "Os", "Os", "Os", "Os", "Os", "Os", "Os", "Os", "Os", "Os", "Os", "Os", "Os", "Os", "Os", "Os", "Os", "Os", "Os", "Os", "Os"], "cartesian_positions_angstrom": [[-4.167, -2.7, -18.028], [-2.77, -5.073, -18.03], [-5.56, -5.073, -18.025], [-6.947, -2.688, -17.987], [-1.386, -2.687, -17.99], [-4.165, -7.404, -18.003], [-8.34, -9.792, -18.001], [-5.554, -9.78, -17.975], [-11.128, -9.786, -17.984], [-5.562, -0.338, -17.985], [-2.769, -0.336, -17.991], [-8.341, -0.321, -17.975], [-8.339, -5.068, -17.982], [-6.956, -7.429, -17.952], [-9.727, -7.432, -17.956], [-2.8, -3.513, -15.935], [-5.536, -3.515, -15.931], [-4.165, -5.831, -15.923], [-8.345, -3.472, -15.904], [-4.164, -10.539, -15.876], [-9.726, -10.557, -15.9], [-6.958, -10.547, -15.889], [-5.526, -8.183, -15.852], [-11.158, -8.186, -15.849], [-9.706, -5.835, -15.872], [-6.976, -5.83, -15.869], [-6.975, -1.137, -15.788], [-1.356, -1.135, -15.794], [-8.342, -8.198, -15.781], [-4.166, -1.157, -15.728], [-8.342, -0.248, -14.125], [-4.166, -2.901, -14.107], [-5.561, -0.281, -14.108], [-2.769, -0.277, -14.113], [-4.166, -7.24, -14.101], [-8.34, -6.548, -14.062], [-1.505, -3.844, -13.638], [-6.838, -3.823, -13.635], [-10.151, -9.138, -13.579], [-6.516, -9.135, -13.576], [-4.167, -0.073, -11.673], [-4.168, -6.126, -11.675], [-4.168, -11.615, -11.548], [-8.341, -6.127, -11.374], [-6.262, -4.653, -11.362], [-2.074, -4.657, -11.359], [-10.359, -10.227, -11.333], [-6.325, -10.226, -11.331], [-8.344, -1.468, -9.537], [-4.169, -1.494, -9.508], [-6.255, -2.961, -9.439], [-2.084, -2.96, -9.439], [-4.17, -7.352, -9.384], [-8.344, -7.46, -9.242], [-10.468, -8.829, -9.249], [-6.22, -8.829, -9.247], [-4.171, -0.045, -7.359], [-8.346, -0.068, -7.352], [-6.258, -4.393, -7.313], [-2.085, -4.392, -7.314], [-4.172, -5.869, -7.307], [-6.248, -10.394, -7.26], [-10.444, -10.394, -7.261], [-8.346, -5.853, -7.274], [-6.262, -2.952, -5.218], [-2.087, -2.952, -5.218], [-6.262, -8.855, -5.218], [-10.436, -8.855, -5.218], [-8.349, -7.38, -5.218], [-4.174, -7.38, -5.218], [-4.174, -1.476, -5.218], [-8.349, -1.476, -5.218], [-4.174, 0.0, -3.131], [0.0, 0.0, -3.131], [-4.174, -5.904, -3.131], [-8.349, -5.904, -3.131], [-6.262, -4.428, -3.131], [-2.087, -4.428, -3.131], [-6.262, -10.331, -3.131], [-10.436, -10.331, -3.131], [-6.262, -8.855, -1.044], [-10.436, -8.855, -1.044], [-2.087, -2.952, -1.044], [-6.262, -2.952, -1.044], [-4.174, -1.476, -1.044], [-8.349, -1.476, -1.044], [-4.174, -7.38, -1.044], [-8.349, -7.38, -1.044], [-4.174, -5.904, 1.044], [-8.349, -5.904, 1.044], [0.0, 0.0, 1.044], [-4.174, 0.0, 1.044], [-6.262, -10.331, 1.044], [-10.436, -10.331, 1.044], [-2.087, -4.428, 1.044], [-6.262, -4.428, 1.044], [-2.087, -2.952, 3.131], [-6.262, -2.952, 3.131], [-10.436, -8.855, 3.131], [-6.262, -8.855, 3.131], [-4.174, -7.38, 3.131], [-8.349, -7.38, 3.131], [-8.349, -1.476, 3.131], [-4.174, -1.476, 3.131], [0.0, 0.0, 5.218], [-4.174, 0.0, 5.218], [-8.349, -5.904, 5.218], [-4.174, -5.904, 5.218], [-2.087, -4.428, 5.218], [-6.262, -4.428, 5.218], [-10.436, -10.331, 5.218], [-6.262, -10.331, 5.218], [-8.361, -1.525, 7.27], [-4.171, -1.526, 7.27], [-6.266, -8.837, 7.305], [-10.44, -8.839, 7.309], [-4.182, -7.368, 7.305], [-8.35, -7.368, 7.304], [-2.091, -3.002, 7.338], [-6.266, -2.994, 7.356], [-4.237, -11.78, 9.272], [-8.302, -11.781, 9.272], [-10.444, -10.42, 9.324], [-4.208, -5.931, 9.42], [-8.331, -5.932, 9.42], [-6.27, -10.28, 9.414], [-2.094, -4.498, 9.445], [-6.27, -4.422, 9.518], [-8.417, -1.445, 11.321], [-4.126, -1.449, 11.32], [-8.378, -7.55, 11.388], [-4.169, -7.553, 11.386], [-10.447, -9.052, 11.453], [-2.096, -3.001, 11.511], [-6.272, -2.827, 11.567], [-6.275, -8.984, 11.674], [-0.288, -0.532, 13.629], [-3.901, -0.546, 13.63], [-3.636, -6.698, 13.665], [-8.922, -6.692, 13.665], [-6.278, -10.009, 14.105], [-10.453, -9.471, 14.093], [-6.278, -5.494, 14.131], [-2.106, -3.294, 14.116], [-6.277, -2.372, 14.166], [-2.101, -1.562, 15.769], [-6.279, -3.897, 15.861], [-4.909, -10.947, 15.862], [-7.65, -10.95, 15.861], [-3.463, -8.63, 15.882], [-9.094, -8.63, 15.88], [-10.455, -10.958, 15.9], [-7.627, -1.561, 15.926], [-4.931, -1.56, 15.926], [-3.465, -3.909, 15.914], [-10.456, -6.249, 15.925], [-9.093, -3.911, 15.909], [-6.279, -8.612, 15.931], [-4.922, -6.265, 15.946], [-7.634, -6.268, 15.946], [-10.452, -7.856, 17.994], [-2.102, -3.12, 17.993], [-11.851, -10.219, 17.982], [-9.058, -10.22, 17.986], [-0.732, -0.766, 17.976], [-3.475, -0.767, 17.981], [-6.279, -10.198, 18.009], [-4.88, -3.141, 18.019], [-7.678, -3.141, 18.019], [-3.508, -5.487, 18.006], [-6.278, -0.766, 18.032], [-9.053, -5.487, 18.006], [-7.671, -7.858, 18.035], [-4.883, -7.856, 18.033], [-6.277, -5.502, 18.07], [-9.067, -8.647, 20.136], [-3.491, -8.649, 20.137], [-10.456, -11.001, 20.131], [-6.276, -8.648, 20.15], [-4.884, -11.012, 20.125], [-7.678, -1.556, 20.14], [-7.672, -11.007, 20.127], [-2.104, -1.559, 20.133], [-9.074, -3.92, 20.144], [-4.875, -1.555, 20.138], [-3.481, -3.92, 20.15], [-10.452, -6.286, 20.141], [-6.28, -3.923, 20.147], [-4.883, -6.286, 20.172], [-7.678, -6.286, 20.161], [-9.062, -10.22, 22.302], [-11.841, -10.221, 22.309], [-6.275, -0.772, 22.301], [-6.282, -10.222, 22.31], [-0.711, -0.774, 22.296], [-7.672, -3.129, 22.314], [-3.497, -0.773, 22.298], [-2.103, -3.125, 22.326], [-9.063, -5.49, 22.308], [-4.883, -3.128, 22.314], [-3.489, -5.491, 22.306], [-10.448, -7.856, 22.322], [-6.281, -5.494, 22.319], [-4.885, -7.859, 22.304], [-7.676, -7.858, 22.318], [-9.064, -8.645, 24.477], [-3.49, -8.64, 24.457], [-10.445, -11.014, 24.472], [-6.284, -8.645, 24.454], [-4.889, -11.01, 24.451], [-7.667, -1.558, 24.486], [-7.678, -11.013, 24.471], [-2.109, -1.554, 24.487], [-9.065, -3.914, 24.448], [-4.886, -1.558, 24.487], [-3.492, -3.918, 24.462], [-10.448, -6.279, 24.475], [-6.279, -3.92, 24.449], [-4.889, -6.274, 24.482], [-7.672, -6.279, 24.477]]}}], "notes_on_the_results": {"notes": ["at electron barriers under 0.09 eV the Fermi level is inside r²SCAN's own conduction band, whose electrons may hold the barrier up", "the search could add or remove atoms at the chemical potentials given, as if from a reservoir, and the interface energy includes what that gained; had the two crystals been their only source, with pure elements left over, the same cells would give 1.42 J/m², or less if those elements reacted in turn"]}, "run_times": ["structure search with the learned potential PET-MAD, 3 runs (163 to 220 atoms): 571 to 1,232 s each on 16 vCPUs (AMD EPYC, Intel Xeon).", "r²SCAN relaxation in our DFT code (220 atoms): 646 s on 60 vCPUs (AMD EPYC).", "r²SCAN single point in our DFT code (220 atoms): 1,134 s on 60 vCPUs (Intel Xeon)."]}